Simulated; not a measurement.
{"formula": "TiMnGe", "space_group": "P-62m", "property": "Bader charges", "method": {"name": "r²SCAN, with Bader's analysis of the density", "program": "our DFT code", "known_error": "In our tests on over 100 crystals, our DFT code's and VASP's mean charges of an element differed by 0.01 e in the median, and by about 0.3 e at most, in perchlorates, where our DFT code's match a calculation with all the electrons."}, "notes": ["Sites are numbered by element in the order of the structure's list, and are given only where an element's atoms differ by 0.05 e or more.", "A Bader charge is not an oxidation state: in a salt it's usually smaller, and in an alloy it also counts how the atoms share the space.", "Our own script averages the atoms' charges, and gives any maximum of the density on a bond between two like atoms of a non-metal or metalloid to those atoms.", "Electrons between the atoms, as in an electride, count as an atom's unless the density has a maximum there.", "The remaining notes are on the crystal's structure and ground state.", "r²SCAN can give a metal moments that are too large, or that the real one lacks, and can choose the wrong order.", "r²SCAN's large moments on Mn made several metals' volumes over 5% too large in our tests."], "caution": "The crystal's structure or ground state is in some doubt; see the notes after the results.", "structure": {"cell": {"a": 6.623, "c": 3.615}, "sites": [["Ti", "3f", 0.4134, 0, 0], ["Mn", "3g", 0.7464, 0, 0.5], ["Ge", "1a", 0, 0, 0], ["Ge", "2d", "1/3", "2/3", 0.5]], "relaxed_in": "r²SCAN", "starting_structure": "a calculated one from the Materials Project"}, "values": {"mean_charges_e": {"Ti": 1.28, "Mn": 0.2, "Ge": -1.48}, "charges_of_unlike_sites_e": {"Ge1": -1.31, "Ge2": -1.57}, "mean_basin_volumes_Å3": {"Ti": 11.2, "Mn": 13.7, "Ge": 20.8}}, "ground_state": {"method": "r²SCAN", "program": "our DFT code", "energy_above_hull_meV_per_atom": 0, "magnetic_order": "ferrimagnetic"}, "notes_on_the_results": {"notes": ["The remaining notes are on the crystal's structure and ground state.", "The crystal's relaxation moved far from the starting structure.", "The crystal's relaxation began in space group Ima2 with 18 atoms in the primitive cell, and ended within 0.03 Å of the higher symmetry of space group P-62m.", "Learned potentials relaxed some other structures of this formula and put them higher, and DFT didn't calculate them, so one may still be lower."]}, "run_times": {"this_property": ["Our DFT code, r²SCAN single point with Bader charges (18 atoms, 384 k-points, spin-polarised): 2.1 min on 16 vCPUs (AMD EPYC)."]}}